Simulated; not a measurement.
{"conductor": "Rh (fcc)", "space_group": "Fm-3m (225)", "shape": "a free-standing (100) film", "atoms_in_the_bare_cut's_repeat": "Rh6", "cover_on_the_upper_face": "Cl", "nominal_thickness_nm_at_r²SCAN's_lattice": 1.14, "series": ["The (100) films of Rh (fcc), with Cl on the upper face", "Covers on the 1.14 nm (100) film of Rh (fcc)"], "about": "The ballistic conductance counts the channels that are open along the current, with the atoms at rest. It's the most that this perfect periodic structure could pass, with ideal contacts, and isn't a resistivity: a real line conducts far less once it's longer than a mean free path, and roughness can scatter its surface's states most.", "method": "Plane-wave PAW DFT in VASP, in r²SCAN, PBEsol and RPBE, at 450 eV, with the datasets Cl and Rh_pv, about 13 Å of vacuum and no dipole correction. The structure is r²SCAN's, and in PBEsol and RPBE it's scaled evenly to that method's own bulk volume, without being relaxed again. The self-consistent run, which gives the work function, has a Gaussian smearing of 0.06 eV, and k-points that span 60 Å or more. In its fixed potential we took the bands and their slopes at 78 k-points in r²SCAN. Our own script then continued each level linearly across its cell of that mesh, found the chemical potential at 300 K, and averaged the number of open channels over the electrons' energies. The bulk's values are calculated likewise, along the same direction. The nominal thickness is that of a layer that holds the conductor's atoms at the bulk's mean volume for an atom. The adsorption energy is over the bare film and half of a molecule of Cl2, at 0 K and with no zero-point energy, so a negative one binds. 1 fΩ m² is 10⁻¹⁵ Ω m², and one quantum is 77.5 µS.", "structure_found_by": "It's a flat cut through the crystal. It keeps r²SCAN's bulk lattice along its plane, in the shortest repeat. PBEsol relaxed all its atoms, both as cut and from a shaken start with no symmetry. The shaken one ended no lower, to within 4 meV, so r²SCAN then relaxed the other. Longer repeats and other packings weren't searched, so it needn't be the lowest form, and a real film might reconstruct or break up. One Cl atom in each 2 of those repeats was then set on the upper face at 6 places in turn, and the whole film was shaken and relaxed in PBEsol. Those ended up to 0.50 eV apart, and r²SCAN relaxed the lowest, in any symmetry that it nearly had and that cost it no energy. It did the same for the next that was over 0.02 eV higher, and this is the lower of the two. Other coverages, other orders and starts beneath the face weren't tried. The cover has one atom in every 2 repeats of the bare film, or 6.9 per nm². It's perfectly ordered, so it changes the bands but scatters nothing. Its atoms lie 3.8 Å apart, in rows that are 3.8 Å apart and run at 45° to [011] and 0° to [001]. r²SCAN's relaxation has 0.1 eV of smearing, and k-points that span 40 Å or more. With those it also tried a start with parallel moments and one with mixed signs. The cell is 0.004 eV lower with moments, so it was relaxed again with them, and the other methods start from those. Each method's final run also started from larger moments, whose state is taken, with no further relaxation, if it's over 3 meV lower. Another magnetic order may be lower still.", "tests": "Our sums gave free electrons' exact conductance within 1% in one, two and three dimensions, but they can miscount at a node or a small gap, usually upwards, unless the mesh there is very fine. Several metals' bulk conductances are within about 1% of those that a second code, our DFT code, gave by another method, and CoSi's and CuAl2's within 3%. A finer mesh moved most tested bulks' by at most about 1%. In seven films, of Cu, Ru, Mo, NiAl, MoP, CoSi and NbAs, a cutoff of 600 eV, 5 Å more vacuum, denser k-points or a finer mesh for the bands moved r²SCAN's conductance by at most 1.1%, its excess energy by 0.4% and its work function by 0.03 eV (0.7%). ", "lab_check": "The conductance hasn't been checked against measurements. The work functions missed our check, on 24 clean faces of ten elements, in films of 1.5 nm or more, against Derry, Kern and Worth's recommended values (as arXiv:1902.07811 quotes them). On average r²SCAN's were 0.28 eV (5.9%) off, PBEsol's 0.20 eV (4.2%) and RPBE's 0.41 eV (8.7%), mostly too low, where our mark was 5%. Their changes between faces were 38 to 43% off, against a mark of 35%, though about 89% had the right sign.", "doubts": ["Some of these results are doubtful; see the notes after them."], "results": {"r²SCAN": {"ballistic_conductance_along": {"[011]": {"in_quanta_of_2e2_over_h_per_nm_of_width": 18.8, "per_area_of_the_cross_section_per_fOhm_m2": 1.28, "the_bulk's_per_fOhm_m2": 2.31, "over_the_bulk's": 0.552, "over_the_bare_film's": 0.693, "quanta_with_the_chemical_potential_shifted_by_eV": {"-0.2": 19.6, "-0.1": 19.1, "+0.1": 19.4, "+0.2": 19.4}, "percent_in_the_up_spin": 53, "conductivity_over_the_bulk's_if_all_states_had_one_lifetime": 0.372}, "[001]": {"in_quanta_of_2e2_over_h_per_nm_of_width": 21.0, "per_area_of_the_cross_section_per_fOhm_m2": 1.42, "the_bulk's_per_fOhm_m2": 2.38, "over_the_bulk's": 0.599, "over_the_bare_film's": 0.756, "quanta_with_the_chemical_potential_shifted_by_eV": {"-0.2": 21.2, "-0.1": 21.1, "+0.1": 21.7, "+0.2": 21.2}, "percent_in_the_up_spin": 52, "conductivity_over_the_bulk's_if_all_states_had_one_lifetime": 0.372}}, "density_of_states_at_the_chemical_potential_per_eV_and_atom_of_the_conductor": 1.33, "the_bulk's_density_of_states": 1.23, "mean_of_the_two_faces'_work_functions_eV": 5.03, "adsorption_energy_eV_per_atom": -2.24, "moments_in_the_atoms'_spheres_muB": {"least": -0.06, "most": 0.34, "sum": 1.04}}, "PBEsol": {"lengths_scaled_by": 0.9935, "ballistic_conductance_along": {"[011]": {"in_quanta_of_2e2_over_h_per_nm_of_width": 20.1, "per_area_of_the_cross_section_per_fOhm_m2": 1.38, "the_bulk's_per_fOhm_m2": 2.33, "over_the_bulk's": 0.591, "over_the_bare_film's": 0.735, "quanta_with_the_chemical_potential_shifted_by_eV": {"-0.2": 19.6, "-0.1": 18.5, "+0.1": 20.4, "+0.2": 19.6}, "conductivity_over_the_bulk's_if_all_states_had_one_lifetime": 0.386}, "[001]": {"in_quanta_of_2e2_over_h_per_nm_of_width": 22.4, "per_area_of_the_cross_section_per_fOhm_m2": 1.53, "the_bulk's_per_fOhm_m2": 2.39, "over_the_bulk's": 0.639, "over_the_bare_film's": 0.794, "quanta_with_the_chemical_potential_shifted_by_eV": {"-0.2": 20.9, "-0.1": 20.6, "+0.1": 22.6, "+0.2": 21.8}, "conductivity_over_the_bulk's_if_all_states_had_one_lifetime": 0.386}}, "density_of_states_at_the_chemical_potential_per_eV_and_atom_of_the_conductor": 1.5, "the_bulk's_density_of_states": 1.24, "mean_of_the_two_faces'_work_functions_eV": 5.0, "adsorption_energy_eV_per_atom": -2.18, "moments_in_the_atoms'_spheres_muB": "none"}, "RPBE": {"lengths_scaled_by": 1.0128, "ballistic_conductance_along": {"[011]": {"in_quanta_of_2e2_over_h_per_nm_of_width": 19.5, "per_area_of_the_cross_section_per_fOhm_m2": 1.31, "the_bulk's_per_fOhm_m2": 2.26, "over_the_bulk's": 0.579, "over_the_bare_film's": 0.727, "quanta_with_the_chemical_potential_shifted_by_eV": {"-0.2": 19.6, "-0.1": 18.1, "+0.1": 19.7, "+0.2": 18.9}, "conductivity_over_the_bulk's_if_all_states_had_one_lifetime": 0.38}, "[001]": {"in_quanta_of_2e2_over_h_per_nm_of_width": 21.7, "per_area_of_the_cross_section_per_fOhm_m2": 1.45, "the_bulk's_per_fOhm_m2": 2.33, "over_the_bulk's": 0.625, "over_the_bare_film's": 0.79, "quanta_with_the_chemical_potential_shifted_by_eV": {"-0.2": 21.0, "-0.1": 19.9, "+0.1": 21.9, "+0.2": 20.9}, "conductivity_over_the_bulk's_if_all_states_had_one_lifetime": 0.38}}, "density_of_states_at_the_chemical_potential_per_eV_and_atom_of_the_conductor": 1.66, "the_bulk's_density_of_states": 1.38, "mean_of_the_two_faces'_work_functions_eV": 4.86, "adsorption_energy_eV_per_atom": -1.61, "moments_in_the_atoms'_spheres_muB": "none"}}, "agreement_on_the_conductance_per_area": {"[011]": {"range_across_methods_as_percent_of_their_mean": 7, "it_is": "below the bulk's in every method"}, "[001]": {"range_across_methods_as_percent_of_their_mean": 7, "it_is": "below the bulk's in every method"}}, "inside_the_film": {"about": "In r²SCAN. The shares of the conductance along [011] weigh each state by its projections on the atoms' spheres, which favour d orbitals.", "layers": 6, "spacings_of_the_top_layers_in_the_bulk_and_here_A": [[1.902, 1.859], [1.902, 1.901], [1.902, 1.918]], "the_cover": {"atoms_per_nm2": 6.9, "height_over_the_conductor's_highest_atom_A": 1.68, "bonds_within_1.25_times_its_shortest_A": {"Rh": [2.54, 2.54, 2.54, 2.54]}, "percent_of_the_conductance": 1.3}, "percent_of_the_conductance_by_layer_from_the_top": [["Rh2", 17.1], ["Rh2", 16.7], ["Rh2", 14.8], ["Rh2", 15.2], ["Rh2", 17.3], ["Rh2", 17.6]]}, "structure_in_r²SCAN": {"repeat_A": [[2.6902, 2.6902, 0.0], [-2.6902, 2.6902, 0.0]], "currents'_directions": {"[011]": [1.0, 0.0, 0.0], "[001]": [0.707, 0.707, 0.0]}, "atoms_A": [["Rh", 1.329, 1.345, 7.543], ["Rh", -0.016, 0.0, 9.365], ["Rh", 1.329, 1.345, 11.258], ["Rh", -0.016, 0.0, 13.186], ["Rh", 1.329, 1.345, 15.139], ["Rh", -0.016, 0.0, 16.946], ["Rh", 1.329, 4.036, 7.551], ["Rh", -0.016, 2.691, 9.365], ["Rh", 1.329, 4.036, 11.278], ["Rh", -0.016, 2.691, 13.186], ["Rh", 1.329, 4.036, 15.034], ["Rh", -0.016, 2.691, 16.946], ["Cl", 1.329, 1.345, 18.626]], "their_moments_muB": [0.01, 0.02, 0.01, -0.05, 0.07, 0.29, 0.04, 0.02, -0.04, -0.05, 0.21, 0.29, 0.04]}, "notes_on_the_results": {"doubts": ["It has moments in r²SCAN, unlike the bulk in these runs. r²SCAN tends to overestimate a metal's moments, so they may be too large or spurious.", "The methods differ by over half on the largest moment, which is part of their spread."]}, "run_times": ["r²SCAN relaxation of a bulk crystal, in VASP, 2 runs (1 atoms): 15 to 30 s each on 16 vCPUs (AMD EPYC).", "r²SCAN bands of a bulk crystal, in VASP (1 atoms): 231 s on 16 vCPUs (Intel Xeon).", "PBEsol relaxation of a bulk crystal, in VASP, 2 runs (1 atoms): 5 to 12 s each on 16 vCPUs (AMD EPYC).", "PBEsol bands of a bulk crystal, in VASP (1 atoms): 99 s on 16 vCPUs (AMD EPYC).", "RPBE relaxation of a bulk crystal, in VASP, 2 runs (1 atoms): 14 to 16 s each on 16 vCPUs (AMD EPYC).", "RPBE bands of a bulk crystal, in VASP (1 atoms): 103 s on 16 vCPUs (AMD EPYC).", "PBEsol relaxation of a film, in VASP, 10 runs (6 to 13 atoms): 91 to 1,435 s each on 16 vCPUs (AMD EPYC, Intel Xeon).", "r²SCAN relaxation of a film, in VASP, 4 runs (6 to 13 atoms): 317 to 1,808 s each on 16 vCPUs (AMD EPYC, Intel Xeon).", "r²SCAN single point of a film, in VASP, 8 runs (6 to 13 atoms): 130 to 3,081 s each on 16 vCPUs (AMD EPYC, Intel Xeon).", "r²SCAN bands of a film, in VASP, 2 runs (6 to 13 atoms): 474 to 3,870 s each on 16 vCPUs (AMD EPYC, Intel Xeon).", "r²SCAN single point of a bulk crystal, in VASP (1 atoms): 55 s on 16 vCPUs (AMD EPYC).", "PBEsol bands of a film, in VASP, 2 runs (6 to 13 atoms): 149 to 1,223 s each on 16 vCPUs (AMD EPYC, Intel Xeon).", "PBEsol single point of a bulk crystal, in VASP (1 atoms): 31 s on 16 vCPUs (AMD EPYC).", "RPBE bands of a film, in VASP, 2 runs (6 to 13 atoms): 231 to 1,287 s each on 16 vCPUs (AMD EPYC, Intel Xeon).", "RPBE single point of a bulk crystal, in VASP (1 atoms): 21 s on 16 vCPUs (AMD EPYC).", "r²SCAN relaxation of a molecule, in VASP, 2 runs (2 atoms): 20 to 36 s each on 16 vCPUs (Intel Xeon).", "r²SCAN single point of a molecule, in VASP (2 atoms): 18 s on 16 vCPUs (AMD EPYC).", "PBEsol single point of a film, in VASP, 2 runs (6 to 13 atoms): 73 to 482 s each on 16 vCPUs (AMD EPYC).", "PBEsol relaxation of a molecule, in VASP, 2 runs (2 atoms): 10 to 11 s each on 16 vCPUs (Intel Xeon).", "PBEsol single point of a molecule, in VASP (2 atoms): 6 s on 16 vCPUs (Intel Xeon).", "RPBE single point of a film, in VASP, 2 runs (6 to 13 atoms): 78 to 911 s each on 16 vCPUs (AMD EPYC, Intel Xeon).", "RPBE relaxation of a molecule, in VASP, 2 runs (2 atoms): 8 to 14 s each on 16 vCPUs (AMD EPYC).", "RPBE single point of a molecule, in VASP (2 atoms): 9 s on 16 vCPUs (AMD EPYC)."]}